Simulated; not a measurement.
{"formula": "Ti3Ta", "space_group": "Imm2", "property": "a calculation that gave no result", "of": {"calculation": "magnetocrystalline anisotropy", "settings": {"functional": "r2SCAN", "self-consistent": false}}, "method": {"name": "magnetocrystalline anisotropy, for the crystal as relaxed in r²SCAN", "program": "dft"}, "caution": "The crystal's structure or ground state is in some doubt; see the notes after the results.", "structure": {"cell": {"a": 2.787, "b": 9.458, "c": 5.329}, "sites": [["Ti", "2a", 0, 0, 0], ["Ti", "4d", 0, 0.2499, 0.2754], ["Ta", "2b", 0, 0.5, 0.0085]], "relaxed_in": "r²SCAN", "starting_structure": "a calculated one from the Alexandria database"}, "ground_state": {"method": "r²SCAN", "program": "dft", "energy_above_hull_meV_per_atom": 77, "magnetic_order": "antiferromagnetic", "kind_of_order_is_decided_in_this_method": false}, "notes_on_the_results": {"notes": ["The anisotropy is not settled, since the spins' response to spin–orbit coupling could not be solved.", "The remaining notes are on the crystal's structure and ground state.", "The magnetic order is undecided, since the lowest states are too close to rank with confidence. DFT often gives a metal weak moments that the real one lacks, so this one's may not be real."]}, "run_times": {"this_calculation": ["r²SCAN single point with force-theorem magnetic anisotropy, stopped by an error (8 atoms, 256 k-points, spin-polarised): 65 s on 16 vCPUs (Intel Xeon)."]}}